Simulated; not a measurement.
{"formula": "Ca3NiGa2", "space_group": "Pnma", "property": "electric field gradients and quadrupole couplings", "method": {"name": "r²SCAN", "program": "our DFT code", "known_error": "In our tests on 74 crystals, 83 quadrupole couplings of various elements lay typically 10% from the measured ones, and within 25% four times in five, though small ones can be far off."}, "notes": ["The gradients are for atoms at rest. Vzz is the tensor's principal value of largest size. A coupling is the size of eQVzz/h, for the isotope's tabulated quadrupole moment Q (Stone, IAEA, INDC(NDS)-0833, 2021). A site's number counts its element's sites in the structure's order.", "The gradient at Ni is less sure than the known error says. In our repeats of gradients over 0.3 × 10²¹ V/m² that passed our other checks, our DFT code's and VASP's sizes differed by over a quarter at 17 of 48 sites of Ni and 12 of 44 of Ir, against 4% of all others."], "caution": "Some of these results are doubtful; see the notes after them.", "structure": {"cell": {"a": 11.828, "b": 4.225, "c": 12.077}, "sites": [["Ca", "4c", 0.0609, 0.25, 0.1207], ["Ca", "4c", 0.2073, 0.25, 0.7973], ["Ca", "4c", 0.3893, 0.25, 0.0554], ["Ni", "4c", 0.123, 0.25, 0.3638], ["Ga", "4c", 0.2882, 0.25, 0.4851], ["Ga", "4c", 0.4596, 0.25, 0.8112]], "relaxed_in": "r²SCAN", "starting_structure": "a calculated one from the Alexandria database"}, "values": {"sites": {"Ca1": {"Vzz_1e21_V_per_m2": -1.39, "asymmetry": 0.65, "isotope": "43Ca", "quadrupole_coupling_size_MHz": 1.37, "highest_NQR_line_MHz": 0.281}, "Ca2": {"Vzz_1e21_V_per_m2": -1.81, "asymmetry": 0.39, "isotope": "43Ca", "quadrupole_coupling_size_MHz": 1.78, "highest_NQR_line_MHz": 0.377}, "Ca3": {"Vzz_1e21_V_per_m2": 2.79, "asymmetry": 0.59, "isotope": "43Ca", "quadrupole_coupling_size_MHz": 2.75, "highest_NQR_line_MHz": 0.569}, "Ni": {"Vzz_1e21_V_per_m2": 2.01, "asymmetry": 0.02, "isotope": "61Ni", "quadrupole_coupling_size_MHz": 7.86, "highest_NQR_line_MHz": 3.93}, "Ga1": {"Vzz_1e21_V_per_m2": -5.12, "asymmetry": 0.54, "Vzz_axis": "towards a neighbouring Ni", "isotope": "69Ga", "quadrupole_coupling_size_MHz": 21.2, "highest_NQR_line_MHz": 11.1}, "Ga2": {"Vzz_1e21_V_per_m2": 7.77, "asymmetry": 0.8, "Vzz_axis": "at 87° to its shortest bond (to Ni)", "isotope": "69Ga", "quadrupole_coupling_size_MHz": 32.1, "highest_NQR_line_MHz": 17.7}}}, "ground_state": {"method": "r²SCAN", "program": "our DFT code", "energy_above_hull_meV_per_atom": 49, "magnetic_order": "none"}, "notes_on_the_results": {"notes": ["By Löwdin's projections, Ga1's p orbital along the axis of Vzz holds 0.92 electrons, and the two across it 0.90 each on average; Ga2's p orbital along the axis of Vzz holds 0.86 electrons, and the two across it 0.95 each on average. These counts move charge from anions to cations, so they compare only between sites with like neighbours, and to about 0.03 electron. In our tests an imbalance of under 0.2 electron followed the gradient poorly.", "At Ca1, Ca2, Ca3 and Ni, a coarser mesh of k-points may change the gradient by up to a quarter, or by 0.04 × 10²¹ V/m² where it is small."]}, "run_times": {"this_property": ["Our DFT code, r²SCAN single point with electric field gradients, 2 runs (24 atoms): 45 s (320 k-points) and 51 s (144 k-points) on 16 vCPUs.", "Our DFT code, r²SCAN single point (24 atoms, 144 k-points): 87 s on 16 vCPUs (Intel Xeon).", "Together these used 49 vCPU-minutes."]}}